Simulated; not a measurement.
{"step": "CH3OH* → CH3* + OH*", "covered_by": "(Cp)*, 4 in the cell, or 2.4 a nm²", "abbreviations": {"Cp": "cyclopentadienyl, C5H5"}, "face": "Mo(321)", "about": "Part of a network of reactions for the thermal atomic layer deposition of Mo on itself. The slab was cut from the crystal at rev-vdW-DF2's lattice (a = 3.149 Å), and is 8.2 Å thick, with its lowest 45% of atoms held. It has narrow (110) terraces, between close-packed steps. In rev-vdW-DF2's tests of this slab with Cl, CO and an adatom, a finer k-mesh than the energies' moved an energy of adsorption by up to 0.02 eV (0.9%), a wider cell (where the site was the same) by 0.010 eV (0.5%), and more held layers by 0.007 eV (0.4%), where the percentages are of those energies' mean size.", "method": "Plane-wave PAW DFT in our DFT code. rev-vdW-DF2 made the structures and vibrations, from starts that learned potentials proposed, and r²SCAN+rVV10, optB88-vdW and RPBE are single points on those structures. optB88-vdW is close kin to rev-vdW-DF2, so their agreement shows little. RPBE has no dispersion, so it binds large fragments too weakly, to the slab and to each other. A star marks what is adsorbed. Energies are electronic, with no zero-point energy unless they say so. PET-MAD ran with D3 dispersion. The slab is Mo99, with its lowest 45 atoms held, in a cell of 1.67 nm² by 25 Å, with a dipole correction. Its k-mesh is 2×2 shifted for structures and 2×2 shifted for energies, which are extrapolated from a Gaussian smearing of 0.2 eV. Each energy had a search for lower electronic states. rev-vdW-DF2's also tested for a magnet, and the other methods have spin only where it found one. In a bond or a structure the slab's atoms are marked (s) and the layer's (l), and z is from the slab's highest atom under the layer alone. Atoms count as bonded within 1.22 times the sum of their covalent radii plus 0.1 Å, and hollows of different stacking aren't told apart. Wavenumbers are with the slab held still, so by the reduced mass the stretch of a bond to one of its atoms is too low, by up to about half where that atom is much the lighter. The layer is held still too, so the stretch of a heavy atom's bond to one of its light atoms can be several times too low. The layer's copies are spectators, and whatever the equation names is added to them. Every structure has that same count, which stay whole on the slab but are arranged anew, and its energy is taken against the layer alone, as its own search arranged it, which needn't be the lowest way. What is added can squeeze the spectators into the rest of a small cell, which can cost more than on a wide face at this coverage. Only a metal atom that is added, bare or in a complex, may bond to spectators, and not if one of its ligands is their like. Any other bond to one counts as another species, and so as another step. Whether such a layer would form, or last at a process's temperature, isn't tested here. Each reactant and product is at its lowest found, in a cell of its own with the whole layer.", "the_layer_alone_in_rev-vdW-DF2": {"copies_by_their_bonds": {"C to 1 Mo; C to 2 Mo (×4)": 2, "C to 1 Mo (×4); C to 2 Mo": 2}}, "search": "The learned potential PET-MAD began 18 scans and 40 guesses with the bonds half made, tried tops in 112 further arrangements of the spectators, and refined the lowest. DFT tried 2 of its lowest paths, and a lower one may exist. Moves between sites, of the spectators too, are taken to be faster than the step.", "known_errors": ["Against 15 barriers of small molecules on Ru, Rh, Ir and NiAl, derived from measurements (three are those of functionals that match molecular beams, one of them RPBE), the mean absolute error was 0.41 eV (46% of the mean size) in rev-vdW-DF2, 0.50 (55%) in r²SCAN+rVV10, 0.35 (39%) in optB88-vdW and 0.16 (18%) in RPBE. On average rev-vdW-DF2 put the 7 from the gas 0.56 eV (77%) too low, the 5 splittings on the surface 0.29 eV (31%) too low and the 3 recombinations 0.28 eV (22%) too high. In rev-vdW-DF2, 29 differences between them of over 0.2 eV (0.87 on average) were 58% off, and 86% had the right sign. So rev-vdW-DF2 missed our pass mark (0.2 eV and 25%, with differences under 50% off and 85% right in sign). RPBE met it. Trends between faces are barely tested. No measured case had a halogen, a precursor or a large ligand, or was on Mo or a silicide.", "That check is of clean faces. Among spectators only two values were checked, water's binding among O on Ru and CO's barrier to burning among O on Rh (with 0.44 of a layer, against the measured 0.5), and the mean absolute error was 0.18 eV (20% of the mean size) in rev-vdW-DF2, 0.33 (37%) in r²SCAN+rVV10, 0.18 (21%) in optB88-vdW and 0.27 (30%) in RPBE. These are too few for a pass.", "A lower arrangement may exist. A fragment that is no step's reactant has seldom had such a start.", "Of 161 random states and tops on covered faces, a search twice as long from another seed found one lower by over 0.1 eV for 29 (18%), by 1.12 eV at most, and only a higher one for 25. It found one for 1 of the 2 that had none.", "In 14 random cases with no spin in the narrower cells, VASP's r²SCAN+rVV10 gave the saddles' heights over their two ends within 0.008 eV of this program's on average (1.0% of their mean size), and 0.04 eV at worst."], "outcome": "The top is a saddle that was converged on DFT's forces, with a negative curvature along its mode. DFT relaxations from its two sides gave the structures before and after it. Those could stop at 0.05 eV/Å, so either may be a shelf and no true minimum.", "top_above_the_reactants_eV": {"covered": {"rev-vdW-DF2": 1.13, "r²SCAN+rVV10": 1.1, "optB88-vdW": 1.17, "RPBE": 1.42, "range": "0.32 eV, 27% of their mean size (0.07 eV without RPBE)"}, "clean": {"rev-vdW-DF2": 0.79, "r²SCAN+rVV10": 0.77, "optB88-vdW": 0.72, "RPBE": 0.74}}, "top_above_the_free_molecule_eV": {"covered": {"rev-vdW-DF2": 0.49, "r²SCAN+rVV10": 0.34, "optB88-vdW": 0.49, "RPBE": 1.58, "range": "1.24 eV, 171% of their mean size (0.15 eV without RPBE)", "signs": "agree"}, "clean": {"rev-vdW-DF2": -0.25, "r²SCAN+rVV10": -0.43, "optB88-vdW": -0.32, "RPBE": 0.29}}, "top_above_the_products_eV": {"covered": {"rev-vdW-DF2": 3.2, "r²SCAN+rVV10": 3.47, "optB88-vdW": 3.28, "RPBE": 3.35, "range": "0.27 eV, 8% of their mean size (0.27 eV without RPBE)"}, "clean": {"rev-vdW-DF2": 3.09, "r²SCAN+rVV10": 3.31, "optB88-vdW": 3.03, "RPBE": 3.0}}, "reaction_energy_eV": {"covered": {"rev-vdW-DF2": -2.08, "r²SCAN+rVV10": -2.37, "optB88-vdW": -2.1, "RPBE": -1.93, "range": "0.44 eV, 21% of their mean size (0.29 eV without RPBE)", "signs": "agree"}, "clean": {"rev-vdW-DF2": -2.3, "r²SCAN+rVV10": -2.55, "optB88-vdW": -2.31, "RPBE": -2.26}}, "rates": {"about": "By transition-state theory, at kT/h over the highest in free energy of the top and the two sides, with no tunnelling, diffusion or count of equivalent paths. Where two fragments meet, a constant is per site, and is to be multiplied by both coverages. The adsorbate's atoms vibrate harmonically on a rigid slab, with imaginary modes and those under 50 cm⁻¹ raised to that, which understates the entropy of what is loosely bound. They leave out the layer's own vibrations and the entropy of its arrangements.", "°C": [200, 300, 400], "forward": {"rev-vdW-DF2_zero_point_change_to_the_top_eV": -0.1, "rev-vdW-DF2_prefactor_over_the_top_at_300_°C_per_s": "1.8e+13", "log10_rate_constant_per_s": {"rev-vdW-DF2": [2.2, 4.2, 5.7], "r²SCAN+rVV10": [2.5, 4.5, 5.9], "optB88-vdW": [1.7, 3.8, 5.3], "RPBE": [-1.0, 1.6, 3.4], "range": [3.5, 2.9, 2.5], "range_without_RPBE": [0.8, 0.7, 0.6]}}, "backward": {"rev-vdW-DF2_zero_point_change_to_the_top_eV": 0.02, "rev-vdW-DF2_prefactor_over_the_top_at_300_°C_per_s": "1.9e+13", "log10_rate_constant_per_s": {"rev-vdW-DF2": [-21.0, -15.0, -10.8], "r²SCAN+rVV10": [-23.8, -17.3, -12.8], "optB88-vdW": [-21.8, -15.7, -11.3], "RPBE": [-22.6, -16.3, -11.9], "range": [2.8, 2.3, 2.0], "range_without_RPBE": [2.8, 2.3, 2.0]}}, "from_the_gas": {"about": "Of an ideal gas that is trapped at every collision, and then either leaves or takes this step, on 15 sites a nm². It assumes a free way to where the path begins, which may be a ready hole in the layer, so the real chance may be orders of magnitude lower.", "collisions_per_site_and_s_at_10_Pa": [14000.0, 13000.0, 12000.0], "log10_chance_per_collision_if_the_way_in_is_free": {"rev-vdW-DF2": [-8.0, -7.1, -6.4], "r²SCAN+rVV10": [-6.5, -5.8, -5.3], "optB88-vdW": [-8.0, -7.1, -6.4], "RPBE": [-19.6, -16.7, -14.5], "range": [13.1, 10.9, 9.2], "range_without_RPBE": [1.5, 1.3, 1.1]}}}, "in_rev-vdW-DF2": {"apart": {"CH3OH*": "O to 1 Mo", "CH3*": "C to 2 Mo", "OH*": "O to 2 Mo"}, "along_the_path": {"before": {"eV_against_the_top_on_the_structures_mesh": -0.55, "parting_C1–O5_Å": 1.47, "bonded": "O to 2 Mo"}, "top": {"eV_against_the_top_on_the_structures_mesh": 0.0, "parting_C1–O5_Å": 1.92, "bonded": "O to 2 Mo"}, "after": {"eV_against_the_top_on_the_structures_mesh": -0.58, "parting_C1–O5_Å": 3.19, "bonded": "O to 2 Mo"}}, "at_the_top": {"bonds_to_the_slab_Å": {"O5–Mo(s)": [2.19, 2.25]}, "own_bonds_Å": {"C1–H2": 1.09, "C1–H3": 1.09, "C1–H4": 1.09, "O5–H6": 0.98}, "bader_charge_e": -0.34, "bader_charges_e": {"C1": 0.04, "H2": 0.04, "H3": 0.07, "H4": 0.03, "O5": -1.04, "H6": 0.53}, "work_function_eV": {"the_layer_alone": 3.46, "with_it": 3.28}, "moment_of_the_cell_μB": 0.45, "wavenumbers_cm-1": "567i 63 106 116 161 258 337 638 664 734 828 992 1362 1372 2982 3143 3160 3493", "to_the_nearest_spectators_Å": ["H3–H(l) 2.30", "H3–H(l) 2.93", "O5–C(l) 2.97"], "structure_Å": "C1 0.00 0.00 2.59; H2 -0.86 -0.47 3.07; H3 -0.19 0.62 1.71; H4 0.82 0.30 3.24; O5 0.73 -1.45 1.55; H6 1.06 -2.06 2.24; Mo(s) -0.16 -2.36 -0.22; Mo(s) 2.19 -1.07 -0.12; H(l) -1.94 2.10 1.78; H(l) 0.48 3.43 2.18; C(l) 3.61 -0.76 1.74"}}, "notes": ["Some of the clean face's values are from a cell of another width.", "In RPBE the reactant lies above the free molecule at this structure, so barriers and rates from that state mean little there."], "doubts": ["Some of these results are doubtful; see the notes after them."], "notes_on_the_results": {"doubts": ["The top had the program's warning on its electronic state: unconfirmed state.", "Past the top one product has yet to bond to the surface. DFT didn't follow the rest of the way, so the barrier may be too low."]}, "run_times": ["a search for a fragment's layers with the learned potential PET-MAD (189 atoms): 6,942 s on 16 vCPUs (AMD EPYC).", "anneals by molecular dynamics, and relaxations with a learned potential, and not DFT (139 atoms): 116 s on one shared H100.", "relaxations with a learned potential, and not DFT (139 atoms): 2 s on one shared H100.", "rev-vdW-DF2 relaxation of a slab in our DFT code, 4 runs (139 atoms): 289 to 945 s each on 16 vCPUs (AMD EPYC).", "rev-vdW-DF2 single point on a slab in our DFT code, with a search for lower electronic states, 5 runs (139 to 145 atoms): 64 to 2,298 s each on 16 vCPUs (AMD EPYC, Intel Xeon).", "a search for a fragment's poses with the learned potential PET-MAD (105 atoms): 168 s on 16 vCPUs (Intel Xeon).", "a search for a step's saddles with the learned potential PET-MAD, 2 runs (105 to 145 atoms): 1,887 to 4,197 s each on 16 vCPUs (AMD EPYC, Intel Xeon).", "a search for a fragment's poses among spectators with the learned potential PET-MAD (145 atoms): 667 s on 16 vCPUs (Intel Xeon).", "rev-vdW-DF2 search for a saddle and its ends in our DFT code, with the learned potential PET-MAD choosing the steps, 2 runs (145 atoms): 6,017 to 15,837 s each on 16 vCPUs (Intel Xeon).", "r²SCAN+rVV10 single point on a slab in our DFT code, with a search for lower electronic states (139 atoms): 346 s on 16 vCPUs (AMD EPYC).", "optB88-vdW single point on a slab in our DFT code, with a search for lower electronic states, 3 runs (139 to 145 atoms): 95 to 1,818 s each on 16 vCPUs (Intel Xeon).", "RPBE single point on a slab in our DFT code, with a search for lower electronic states, 3 runs (139 to 145 atoms): 71 to 774 s each on 16 vCPUs (AMD EPYC, Intel Xeon).", "a single point in our DFT code, with no result as it passed its time limit, 2 runs: 10,804 s each on 16 vCPUs (Intel Xeon).", "r²SCAN+rVV10 single point on a slab in our DFT code, with a search for lower electronic states, 2 runs (145 atoms): 5,572 to 7,866 s each on 32 vCPUs (Intel Xeon).", "rev-vdW-DF2 force constants of an adsorbate by finite differences in our DFT code, 2 runs (145 atoms): 2,142 to 3,572 s each on 16 vCPUs (Intel Xeon)."]}